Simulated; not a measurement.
{"formula": "La5Au", "space_group": "Cm", "property": "relaxed structure and formation energy", "method": {"name": "r²SCAN", "program": "dft", "known_error": "On alloys and other crystals with few anions or none in our tests, it missed measured formation enthalpies by 0.05 eV per atom and volumes by 1.5% on average. Its competing phases and elements may have used any of our builds. Put on one zero, their energies agreed within 0.13 meV per atom in nine of ten, but about one magnetic run in fifty ended in another state."}, "notes": ["The values with spin–orbit coupling rest on a further run, with no atom moved and the spins started along c. All the others leave it out.", "The hull is built from a list of measured and predicted phases of these elements, in the same method. Most of those were relaxed by a learned potential and then loosely by DFT, which in a few left the potential's cell as it was.", "In our tests the cohesive energies of 22 transition metals missed by 0.4 eV per atom on average, and a compound carries its elements' errors in proportion.", "The states at the Fermi level are averaged over about 0.1 eV.", "A label such as La1 counts that element's sites, in the structure's order.", "The formation energy is relative to double hcp La and fcc Au."], "caution": "Some of these results are doubtful; see the notes after them.", "values": {"formation_energy_eV_per_atom": -0.274, "energy_above_hull_meV_per_atom": 42, "cohesive_energy_eV_per_atom": 4.12, "band_gap_eV": 0.0, "states_at_fermi_level_per_eV_per_atom": 1.05, "unenhanced_sommerfeld_coefficient_mJ_per_K2_per_mol_of_atoms": 2.48, "density_g_per_cm3": 7.12, "volume_Å3_per_atom": 34.67, "magnetic_order": "ferromagnetic", "kind_of_order_is_decided_in_this_method": true, "net_moment_μB_per_formula_unit": 0.16, "formation_energy_with_spin_orbit_eV_per_atom": -0.28, "band_gap_with_spin_orbit_eV": 0.0, "dimensions_of_bonding": 3, "is_polar": true, "nearest_neighbours_Å": {"La–Au": 3.12, "La–La": 3.52}, "neighbours": {"La1": "11 La at 3.52 to 4.14 Å and 2 Au at 3.72 Å", "La2": "2 Au at 3.16 Å (75° apart) and 10 La at 3.64 to 3.87 Å", "La3": "2 Au at 3.12 Å (76° apart) and 10 La at 3.52 to 3.96 Å [distorted anticuboctahedron]", "La4": "2 Au at 3.17 Å (74° apart) and 11 La at 3.75 to 3.96 Å", "La5": "12 La at 3.64 to 4.14 Å and 1 Au at 4.11 Å", "Au": "10 La (6 at 3.12 to 3.17 and 4 at 3.72 to 4.11 Å) and 2 Au at 3.83 Å"}, "lowest_mixture_of_other_formulas": [{"formula": "La2Au", "space_group": "Pnma", "share_of_atoms": 0.5, "formation_energy_eV_per_atom": -0.632, "structure_is_from": "the Materials Project"}, {"formula": "La", "share_of_atoms": 0.5}], "energy_above_that_mixture_meV_per_atom": 42}, "structure": {"cell": {"a": 12.888, "b": 3.834, "c": 8.996, "beta": 110.59}, "sites": [["La", "2a", 0, 0, 0], ["La", "2a", 0.0235, 0, 0.4158], ["La", "2a", 0.2918, 0, 0.1494], ["La", "2a", 0.3436, 0, 0.6104], ["La", "2a", 0.6589, 0, 0.7766], ["Au", "2a", 0.6927, 0, 0.3394]], "relaxed_in": "r²SCAN", "before_relaxation": {"source": "a calculated one from the Alexandria database", "space_group": "Cm", "cell": {"a": 12.707, "b": 3.791, "c": 8.857, "beta": 109.18}, "sites": [["La", "2a", 0, 0, 0], ["La", "2a", 0.0133, 0, 0.4104], ["La", "2a", 0.2872, 0, 0.131], ["La", "2a", 0.3355, 0, 0.6156], ["La", "2a", 0.6413, 0, 0.7629], ["Au", "2a", 0.6926, 0, 0.3394]]}}, "notes_on_the_results": {"notes": ["DFT reaches this structure both by itself and after a learned potential has taken the relaxation's first steps. No distortion of lower symmetry was looked for, except any that an order of spins or orbitals brings, so the crystal may be unstable against one.", "Another structure of this formula, one from Alexandria in space group P4/mmm, lies 28 meV per atom below the crystal. That structure has a formation energy of −0.301 eV per atom and 34.4 Å³ per atom, and is listed with 6 atoms in its primitive cell. On its own mesh of k-points, that structure's gap is zero in r²SCAN.", "DFT often gives a metal weak moments that the real one lacks, so this one's may not be real.", "Its states at the Fermi level have no value with spin–orbit coupling, since the ground state and the further runs with it and without it don't all have the same net moment, which may or may not be the coupling's doing."]}, "run_times": {"relaxation_and_ground_state": ["The learned potential PET-MAD, first guess at the structure, which DFT may not use (6 atoms): 16 s on 4 vCPUs (AMD EPYC).", "r²SCAN single point, 34 runs (6 atoms): from 18 s (180 k-points, light settings) to 5.5 min (180 k-points, spin-polarised, light settings) on 4 vCPUs (Intel Xeon), summing to 76 min.", "r²SCAN single point, 4 runs (6 atoms, spin-polarised): from 38 s (441 k-points) to 3.3 min (480 k-points) on 16 vCPUs, summing to 6.4 min.", "r²SCAN relaxation, 7 runs (6 atoms): from 38 s (225 k-points, 7 steps) to 6.8 min (480 k-points, spin-polarised, 8 steps) on 16 vCPUs, summing to 17 min.", "r²SCAN single point (6 atoms, 480 k-points, spin-polarised): 2.9 min on 16 vCPUs (AMD EPYC).", "r²SCAN single point with band energies (6 atoms, 441 k-points, bands at 282 k-points, spin-polarised): 2.4 min on 16 vCPUs (Intel Xeon).", "r²SCAN single point with density of states (6 atoms, 108 k-points, 864-point k-mesh for the density of states, spin-polarised): 45 s on 16 vCPUs (Intel Xeon).", "r²SCAN+SOC single point with density of states (6 atoms, 108 k-points, 864-point k-mesh for the density of states): 83 s on 16 vCPUs (AMD EPYC).", "Together these used 13 vCPU-hours."]}}